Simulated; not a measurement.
{"material": "amorphous Al₀.₅Ti₀.₅O₁.₅N₀.₁₇ on 4H-SiC", "family": "amorphous insulators on GaN and silicon carbide", "design": {"channel": "4H-SiC", "host": "Ti", "guest": "Al", "share": 0.5, "nitrogen": 0.1}, "what": "one periodic stack of amorphous Al₀.₅Ti₀.₅O₁.₅N₀.₁₇ and 4H-SiC(0001), with two interfaces", "formula": "Al20Ti20C120H24N8O70Si120", "method": "Quenched from the melt with the learned potential PET-MAD, and partly relaxed in r²SCAN with the channel's inner planes held. The barriers use this stack's line-up, HSE06 edges for the channel, and dielectric-dependent PBE0 edges for the vibrating glass. The channel is two mirrored halves, whose backs are capped with hydrogen and face each other across a gap.", "check_against_measurements": {"summary": "Barriers for holes were compared with 18 photoemission values from three groups, mostly of simple oxides on GaN. A change of insulator within one group's values was 0.63 eV off, against 1.03 eV for predicting no change, but among the metal oxides alone it was hardly better than predicting no change. Barriers for electrons failed the same check (1.6 eV off, no better than no change), and oxynitrides, the interface's own dipole and the other properties are unchecked.", "properties": {"barrier for holes": {"bar": "missed, with an error in a change of 0.63 eV, where 0.5 was allowed and predicting no change gives 1.03", "least_change_taken_as_resolved": "0.65 eV"}}, "failed": {"barrier for electrons": "an error in a change of 1.63 eV, against a bar of 0.50 and 1.60 for predicting no change"}}, "known_limit": "Against 12 measured cases on GaN and SiC, ten of this method's conduction edges were within about 0.8 eV, as often high as low. MgO's was about 3 eV too low, and that of an oxide of Al and Ti 1.5 eV too high. So a change in the barrier for electrons between insulators was no better than predicting none.", "caveats": ["By our own rule, a cell is partly crystallised if its cations' strongest Bragg peak is over half a perfect crystal's. Glassy ones have 0.15 to 0.4 of it, and some lie between.", "The hybrid's gaps of these glasses can miss those of real films by about 2 eV either way. Silica's is 9.9 eV against a measured 8.9 (Afanas'ev and Stesmans, 2000), and MgO's barriers on GaN are 2.3 eV for holes and 0.1 for electrons, against a measured 1.2 and 2.8 (Supardan and colleagues, 2019)."], "why_null": "On GaN, this method put the conduction edge about 3 eV too low for MgO, and 1.5 eV too high for an oxide of Al and Ti, so it gives no barrier for electrons for insulators like those.", "against_photoemission": "This very pair wasn't compared. In the check's Al₂O₃ on 4H-SiC, the insulator's conduction edge over the channel's valence edge is 0.82 eV below one group's measured value, and the barrier for holes is 0.71 eV above one group's measured value. In the check's Al₂Hf₂O₇ on 4H-SiC, the insulator's conduction edge over the channel's valence edge is 0.24 eV below one group's measured value, and the barrier for holes is 1.01 eV above one group's measured value. Nitrogen moves the valence edge, and this design may miss by another amount.", "quench_ps": 13.8, "partly_crystallised": false, "strongest_bragg_peak_of_the_cations": 0.258, "barriers_ev": {"electrons": null, "holes": 1.182}, "r2scan_gap_at_one_k_point_ev": 1.396, "largest_force_left_ev_angstrom": 0.098, "structure_from_learned_potential": {"lattice_angstrom": [[9.228, 5.328, 0.0], [-9.228, 5.328, 0.0], [0.0, 0.0, 45.101]], "sites_fractional": [["Si", 0.9989, 0.5034, 0.6071], ["Si", 0.1703, 0.8348, 0.6069], ["Si", 0.0013, 0.005, 0.6074], ["Si", 0.1691, 0.3345, 0.6087], ["Si", 0.329, 0.663, 0.6083], ["Si", 0.3342, 0.1696, 0.6065], ["Si", 0.5016, 0.5006, 0.607], ["Si", 0.6713, 0.8333, 0.6074], ["Si", 0.5022, 0.0048, 0.6069], ["Si", 0.6664, 0.3372, 0.6062], ["Si", 0.8307, 0.6654, 0.6078], ["Si", 0.8309, 0.1641, 0.6085], ["C", 0.1672, 0.6675, 0.5931], ["C", 0.3344, 0.002, 0.593], ["C", 0.1673, 0.169, 0.5933], ["C", 0.334, 0.5002, 0.594], ["C", 0.5001, 0.8332, 0.5956], ["C", 0.5, 0.3348, 0.5927], ["C", 0.6666, 0.6664, 0.593], ["C", 0.8338, 0.0012, 0.5931], ["C", 0.6687, 0.17, 0.5935], ["C", 0.8331, 0.5018, 0.5927], ["C", 0.0004, 0.8345, 0.5952], ["C", 0.0002, 0.3336, 0.5955], ["Si", 0.1669, 0.6668, 0.5516], ["Si", 0.3334, 0.0003, 0.5515], ["Si", 0.1666, 0.1673, 0.5517], ["Si", 0.3332, 0.4999, 0.552], ["Si", 0.4998, 0.833, 0.5524], ["Si", 0.4999, 0.3337, 0.5513], ["Si", 0.6666, 0.6664, 0.5515], ["Si", 0.8334, 0.0004, 0.5517], ["Si", 0.6673, 0.1673, 0.5517], ["Si", 0.8332, 0.5004, 0.5514], ["Si", 0.9999, 0.8334, 0.5523], ["Si", 0.9999, 0.333, 0.5525], ["C", 0.1667, 0.5, 0.538], ["C", 0.3333, 0.8333, 0.538], ["C", 0.1667, 1.0, 0.538], ["C", 0.3333, 0.3333, 0.538], ["C", 0.5, 0.6667, 0.538], ["C", 0.5, 0.1667, 0.538], ["C", 0.6667, 0.5, 0.538], ["C", 0.8333, 0.8333, 0.538], ["C", 0.6667, 1.0, 0.538], ["C", 0.8333, 0.3333, 0.538], ["C", 0.0, 0.6667, 0.538], ["C", 0.0, 0.1667, 0.538], ["Si", 0.1667, 0.5, 0.496], ["Si", 0.3333, 0.8333, 0.496], ["Si", 0.1667, 1.0, 0.496], ["Si", 0.3333, 0.3333, 0.496], ["Si", 0.5, 0.6667, 0.496], ["Si", 0.5, 0.1667, 0.496], ["Si", 0.6667, 0.5, 0.496], ["Si", 0.8333, 0.8333, 0.496], ["Si", 0.6667, 1.0, 0.496], ["Si", 0.8333, 0.3333, 0.496], ["Si", 0.0, 0.6667, 0.496], ["Si", 0.0, 0.1667, 0.496], ["C", 0.1667, 0.6667, 0.482], ["C", 0.3333, 0.0, 0.482], ["C", 0.1667, 0.1667, 0.482], ["C", 0.3333, 0.5, 0.482], ["C", 0.5, 0.8333, 0.482], ["C", 0.5, 0.3333, 0.482], ["C", 0.6667, 0.6667, 0.482], ["C", 0.8333, 0.0, 0.482], ["C", 0.6667, 0.1667, 0.482], ["C", 0.8333, 0.5, 0.482], ["C", 0.0, 0.8333, 0.482], ["C", 0.0, 0.3333, 0.482], ["Si", 0.1667, 0.6667, 0.4401], ["Si", 0.3333, 0.0, 0.4401], ["Si", 0.1667, 0.1667, 0.4401], ["Si", 0.3333, 0.5, 0.4401], ["Si", 0.5, 0.8333, 0.4401], ["Si", 0.5, 0.3333, 0.4401], ["Si", 0.6667, 0.6667, 0.4401], ["Si", 0.8333, 0.0, 0.4401], ["Si", 0.6667, 0.1667, 0.4401], ["Si", 0.8333, 0.5, 0.4401], ["Si", 0.0, 0.8333, 0.4401], ["Si", 0.0, 0.3333, 0.4401], ["C", 1.0, 0.5, 0.4263], ["C", 0.1667, 0.8333, 0.4263], ["C", 0.0, 0.0, 0.4263], ["C", 0.1667, 0.3333, 0.4263], ["C", 0.3333, 0.6667, 0.4263], ["C", 0.3333, 0.1667, 0.4263], ["C", 0.5, 0.5, 0.4263], ["C", 0.6667, 0.8333, 0.4263], ["C", 0.5, 1.0, 0.4263], ["C", 0.6667, 0.3333, 0.4263], ["C", 0.8333, 0.6667, 0.4263], ["C", 0.8333, 0.1667, 0.4263], ["Si", 1.0, 0.5, 0.3843], ["Si", 0.1667, 0.8333, 0.3843], ["Si", 0.0, 0.0, 0.3843], ["Si", 0.1667, 0.3333, 0.3843], ["Si", 0.3333, 0.6667, 0.3843], ["Si", 0.3333, 0.1667, 0.3843], ["Si", 0.5, 0.5, 0.3843], ["Si", 0.6667, 0.8333, 0.3843], ["Si", 0.5, 1.0, 0.3843], ["Si", 0.6667, 0.3333, 0.3843], ["Si", 0.8333, 0.6667, 0.3843], ["Si", 0.8333, 0.1667, 0.3843], ["C", 0.1667, 0.6667, 0.3703], ["C", 0.3333, 0.0, 0.3703], ["C", 0.1667, 0.1667, 0.3703], ["C", 0.3333, 0.5, 0.3703], ["C", 0.5, 0.8333, 0.3703], ["C", 0.5, 0.3333, 0.3703], ["C", 0.6667, 0.6667, 0.3703], ["C", 0.8333, 0.0, 0.3703], ["C", 0.6667, 0.1667, 0.3703], ["C", 0.8333, 0.5, 0.3703], ["C", 0.0, 0.8333, 0.3703], ["C", 0.0, 0.3333, 0.3703], ["H", 0.1667, 0.6667, 0.3466], ["H", 0.3333, 0.0, 0.3466], ["H", 0.1667, 0.1667, 0.3466], ["H", 0.3333, 0.5, 0.3466], ["H", 0.5, 0.8333, 0.3466], ["H", 0.5, 0.3333, 0.3466], ["H", 0.6667, 0.6667, 0.3466], ["H", 0.8333, 0.0, 0.3466], ["H", 0.6667, 0.1667, 0.3466], ["H", 0.8333, 0.5, 0.3466], ["H", 0.0, 0.8333, 0.3466], ["H", 0.0, 0.3333, 0.3466], ["Si", 0.0056, 0.5008, 0.9969], ["Si", 0.1647, 0.8343, 0.0011], ["Si", 0.0041, 0.007, 0.9998], ["Si", 0.1655, 0.3394, 0.9996], ["Si", 0.3332, 0.6766, 0.9987], ["Si", 0.335, 0.1779, 0.0], ["Si", 0.5019, 0.5059, 0.0023], ["Si", 0.6693, 0.8405, 0.002], ["Si", 0.5007, 0.0054, 0.0005], ["Si", 0.6638, 0.3342, 0.9978], ["Si", 0.8351, 0.674, 0.9994], ["Si", 0.8313, 0.165, 0.9988], ["C", 0.1659, 0.669, 0.0141], ["C", 0.332, 0.0059, 0.013], ["C", 0.1689, 0.1747, 0.0141], ["C", 0.3332, 0.5072, 0.0128], ["C", 0.5003, 0.8384, 0.0141], ["C", 0.5019, 0.3381, 0.0145], ["C", 0.6693, 0.6719, 0.0145], ["C", 0.8364, 0.0041, 0.0146], ["C", 0.6677, 0.1714, 0.0133], ["C", 0.835, 0.5033, 0.0104], ["C", 0.9999, 0.8368, 0.0141], ["C", 0.9977, 0.3337, 0.0132], ["Si", 0.1662, 0.6665, 0.0557], ["Si", 0.333, 0.0012, 0.0556], ["Si", 0.1669, 0.1682, 0.0558], ["Si", 0.3327, 0.5013, 0.0555], ["Si", 0.4996, 0.834, 0.0559], ["Si", 0.5003, 0.3336, 0.0561], ["Si", 0.6677, 0.6676, 0.0563], ["Si", 0.8342, 0.0012, 0.056], ["Si", 0.6672, 0.1679, 0.0554], ["Si", 0.8339, 0.5004, 0.0545], ["Si", 0.9996, 0.8335, 0.0559], ["Si", 0.9993, 0.3332, 0.0552], ["C", 0.1667, 0.5, 0.0697], ["C", 0.3333, 0.8333, 0.0697], ["C", 0.1667, 1.0, 0.0697], ["C", 0.3333, 0.3333, 0.0697], ["C", 0.5, 0.6667, 0.0697], ["C", 0.5, 0.1667, 0.0697], ["C", 0.6667, 0.5, 0.0697], ["C", 0.8333, 0.8333, 0.0697], ["C", 0.6667, 1.0, 0.0697], ["C", 0.8333, 0.3333, 0.0697], ["C", 0.0, 0.6667, 0.0697], ["C", 0.0, 0.1667, 0.0697], ["Si", 0.1667, 0.5, 0.1117], ["Si", 0.3333, 0.8333, 0.1117], ["Si", 0.1667, 1.0, 0.1117], ["Si", 0.3333, 0.3333, 0.1117], ["Si", 0.5, 0.6667, 0.1117], ["Si", 0.5, 0.1667, 0.1117], ["Si", 0.6667, 0.5, 0.1117], ["Si", 0.8333, 0.8333, 0.1117], ["Si", 0.6667, 1.0, 0.1117], ["Si", 0.8333, 0.3333, 0.1117], ["Si", 0.0, 0.6667, 0.1117], ["Si", 0.0, 0.1667, 0.1117], ["C", 0.1667, 0.6667, 0.1256], ["C", 0.3333, 0.0, 0.1256], ["C", 0.1667, 0.1667, 0.1256], ["C", 0.3333, 0.5, 0.1256], ["C", 0.5, 0.8333, 0.1256], ["C", 0.5, 0.3333, 0.1256], ["C", 0.6667, 0.6667, 0.1256], ["C", 0.8333, 0.0, 0.1256], ["C", 0.6667, 0.1667, 0.1256], ["C", 0.8333, 0.5, 0.1256], ["C", 0.0, 0.8333, 0.1256], ["C", 0.0, 0.3333, 0.1256], ["Si", 0.1667, 0.6667, 0.1675], ["Si", 0.3333, 0.0, 0.1675], ["Si", 0.1667, 0.1667, 0.1675], ["Si", 0.3333, 0.5, 0.1675], ["Si", 0.5, 0.8333, 0.1675], ["Si", 0.5, 0.3333, 0.1675], ["Si", 0.6667, 0.6667, 0.1675], ["Si", 0.8333, 0.0, 0.1675], ["Si", 0.6667, 0.1667, 0.1675], ["Si", 0.8333, 0.5, 0.1675], ["Si", 0.0, 0.8333, 0.1675], ["Si", 0.0, 0.3333, 0.1675], ["C", 1.0, 0.5, 0.1813], ["C", 0.1667, 0.8333, 0.1813], ["C", 0.0, 0.0, 0.1813], ["C", 0.1667, 0.3333, 0.1813], ["C", 0.3333, 0.6667, 0.1813], ["C", 0.3333, 0.1667, 0.1813], ["C", 0.5, 0.5, 0.1813], ["C", 0.6667, 0.8333, 0.1813], ["C", 0.5, 1.0, 0.1813], ["C", 0.6667, 0.3333, 0.1813], ["C", 0.8333, 0.6667, 0.1813], ["C", 0.8333, 0.1667, 0.1813], ["Si", 1.0, 0.5, 0.2233], ["Si", 0.1667, 0.8333, 0.2233], ["Si", 0.0, 0.0, 0.2233], ["Si", 0.1667, 0.3333, 0.2233], ["Si", 0.3333, 0.6667, 0.2233], ["Si", 0.3333, 0.1667, 0.2233], ["Si", 0.5, 0.5, 0.2233], ["Si", 0.6667, 0.8333, 0.2233], ["Si", 0.5, 1.0, 0.2233], ["Si", 0.6667, 0.3333, 0.2233], ["Si", 0.8333, 0.6667, 0.2233], ["Si", 0.8333, 0.1667, 0.2233], ["C", 0.1667, 0.6667, 0.2373], ["C", 0.3333, 0.0, 0.2373], ["C", 0.1667, 0.1667, 0.2373], ["C", 0.3333, 0.5, 0.2373], ["C", 0.5, 0.8333, 0.2373], ["C", 0.5, 0.3333, 0.2373], ["C", 0.6667, 0.6667, 0.2373], ["C", 0.8333, 0.0, 0.2373], ["C", 0.6667, 0.1667, 0.2373], ["C", 0.8333, 0.5, 0.2373], ["C", 0.0, 0.8333, 0.2373], ["C", 0.0, 0.3333, 0.2373], ["H", 0.1667, 0.6667, 0.261], ["H", 0.3333, 0.0, 0.261], ["H", 0.1667, 0.1667, 0.261], ["H", 0.3333, 0.5, 0.261], ["H", 0.5, 0.8333, 0.261], ["H", 0.5, 0.3333, 0.261], ["H", 0.6667, 0.6667, 0.261], ["H", 0.8333, 0.0, 0.261], ["H", 0.6667, 0.1667, 0.261], ["H", 0.8333, 0.5, 0.261], ["H", 0.0, 0.8333, 0.261], ["H", 0.0, 0.3333, 0.261], ["O", 0.1801, 0.6076, 0.7583], ["Ti", 0.9454, 0.4265, 0.7135], ["Ti", 0.4617, 0.5832, 0.8908], ["Ti", 0.4183, 0.6475, 0.8295], ["Ti", 0.7434, 0.5576, 0.7342], ["O", 0.5071, 0.0251, 0.6431], ["N", 0.2796, 0.0913, 0.8602], ["O", 0.4719, 0.2419, 0.9123], ["O", 0.596, 0.5257, 0.9162], ["N", 0.9971, 0.3208, 0.7381], ["O", 0.1839, 0.3372, 0.6454], ["Al", 0.9729, 0.6375, 0.8356], ["O", 0.635, 0.3212, 0.9617], ["O", 0.3334, 0.5282, 0.9193], ["Ti", 0.3683, 0.7609, 0.768], ["Al", 0.1727, 0.653, 0.8744], ["Al", 0.0718, 0.3966, 0.8263], ["O", 0.4972, 0.6577, 0.6845], ["O", 0.0449, 0.5233, 0.8475], ["Ti", 0.9656, 0.0241, 0.8241], ["O", 0.6782, 0.5156, 0.6904], ["O", 0.6707, 0.8393, 0.9657], ["O", 0.4324, 0.7909, 0.8053], ["O", 0.8797, 0.0568, 0.9084], ["N", 0.659, 0.989, 0.69], ["Al", 0.8269, 0.5016, 0.6654], ["O", 0.5125, 0.1741, 0.6858], ["O", 0.3225, 0.6917, 0.9628], ["O", 0.0398, 0.2401, 0.8467], ["O", 0.8846, 0.1081, 0.8013], ["O", 0.0475, 0.8605, 0.91], ["Ti", 0.304, 0.1152, 0.8199], ["O", 0.0109, 0.6875, 0.7956], ["Al", 0.3487, 0.2419, 0.8854], ["O", 0.1121, 0.774, 0.8585], ["N", 0.3222, 0.8534, 0.6953], ["O", 0.051, 0.3511, 0.9057], ["O", 0.4486, 0.0954, 0.8057], ["O", 0.1944, 0.8393, 0.6432], ["O", 0.4015, 0.4147, 0.8716], ["Al", 0.1532, 0.4816, 0.9346], ["O", 0.9832, 0.9808, 0.8618], ["Ti", 0.4836, 0.3199, 0.6706], ["Al", 0.5198, 0.3697, 0.9423], ["Al", 0.2551, 0.7782, 0.9386], ["N", 0.1845, 0.5246, 0.6969], ["O", 0.5868, 0.6943, 0.8539], ["O", 0.8141, 0.1384, 0.9631], ["Ti", 0.1581, 0.1642, 0.6721], ["O", 0.8353, 0.745, 0.7505], ["N", 0.0258, 0.0139, 0.9625], ["Ti", 0.3399, 0.9938, 0.6679], ["Ti", 0.0319, 0.1992, 0.8877], ["O", 0.3021, 0.6355, 0.6444], ["O", 0.9942, 0.0937, 0.6943], ["O", 0.9855, 0.617, 0.6907], ["Al", 0.169, 0.1819, 0.9474], ["O", 0.1594, 0.6376, 0.9132], ["O", 0.4995, 0.7817, 0.7415], ["O", 0.1074, 0.9983, 0.8038], ["O", 0.6665, 0.3514, 0.6426], ["Al", 0.1129, 0.9287, 0.8754], ["Ti", 0.5004, 0.8256, 0.7016], ["Al", 0.6675, 0.6699, 0.6693], ["Ti", 0.8596, 0.1916, 0.7683], ["O", 0.1907, 0.1972, 0.9084], ["O", 0.3325, 0.3416, 0.6877], ["O", 0.679, 0.1588, 0.762], ["O", 0.5904, 0.4486, 0.7568], ["O", 0.9903, 0.5228, 0.6427], ["O", 0.8111, 0.6473, 0.6442], ["O", 0.8431, 0.8319, 0.8089], ["Ti", 0.7343, 0.9995, 0.9328], ["O", 0.2133, 0.0362, 0.6925], ["O", 0.7962, 0.5901, 0.8388], ["O", 0.698, 0.8293, 0.6431], ["O", 0.3337, 0.4608, 0.7515], ["O", 0.8041, 0.331, 0.6853], ["O", 0.8082, 0.1377, 0.6447], ["Al", 0.1887, 0.4639, 0.7368], ["O", 0.9619, 0.3841, 0.795], ["O", 0.549, 0.6011, 0.8029], ["N", 0.337, 0.1767, 0.6445], ["O", 0.3454, 0.9301, 0.9154], ["Al", 0.3214, 0.5034, 0.671], ["O", 0.0318, 0.4957, 0.9619], ["Ti", 0.2637, 0.9889, 0.7309], ["O", 0.1509, 0.8236, 0.9639], ["Al", 0.0132, 0.8532, 0.9463], ["O", 0.3387, 0.6575, 0.8663], ["O", 0.3412, 0.2108, 0.9629], ["O", 0.5083, 0.502, 0.6439], ["Al", 0.9739, 0.8287, 0.7822], ["O", 0.1659, 0.3368, 0.9624], ["Al", 0.8169, 0.9853, 0.6697], ["Ti", 0.6614, 0.6803, 0.9409], ["O", 0.2561, 0.4935, 0.8147], ["O", 0.4948, 0.0044, 0.9646], ["O", 0.7993, 0.825, 0.6924], ["Al", 0.6689, 0.1501, 0.6717], ["O", 0.841, 0.7035, 0.9615], ["O", 0.3513, 0.289, 0.8035], ["O", 0.3587, 0.9214, 0.7579], ["O", 0.5189, 0.5114, 0.9659], ["Al", 0.7024, 0.6746, 0.8286], ["Ti", 0.1617, 0.662, 0.6751], ["Al", 0.5005, 0.1093, 0.7693], ["O", 0.6412, 0.0731, 0.9114], ["Al", 0.9998, 0.5392, 0.7741], ["O", 0.0019, 0.027, 0.6434], ["Ti", 0.4424, 0.4417, 0.7794], ["Ti", 0.9115, 0.9272, 0.7263], ["N", 0.8715, 0.4981, 0.7434], ["Ti", 0.4982, 0.088, 0.9283], ["O", 0.0845, 0.935, 0.7471], ["O", 0.6356, 0.783, 0.9137], ["O", 0.8514, 0.0199, 0.7465], ["O", 0.3951, 0.1564, 0.7444]]}, "structure_after_r2scan": {"lattice_angstrom": [[9.228, 5.328, 0.0], [-9.228, 5.328, 0.0], [0.0, 0.0, 45.101]], "sites_fractional": [["Si", 0.9984, 0.5, 0.6073], ["Si", 0.1696, 0.8312, 0.6074], ["Si", 0.0001, 0.0015, 0.6077], ["Si", 0.1685, 0.331, 0.609], ["Si", 0.3287, 0.66, 0.6084], ["Si", 0.3325, 0.1646, 0.6071], ["Si", 0.5001, 0.4976, 0.607], ["Si", 0.6709, 0.8301, 0.6075], ["Si", 0.5017, 0.0011, 0.6073], ["Si", 0.6655, 0.3339, 0.6061], ["Si", 0.8302, 0.662, 0.608], ["Si", 0.83, 0.1603, 0.6087], ["C", 0.1666, 0.6645, 0.5934], ["C", 0.3339, 0.9984, 0.5933], ["C", 0.1664, 0.1656, 0.5936], ["C", 0.3331, 0.4975, 0.594], ["C", 0.4999, 0.8303, 0.5958], ["C", 0.4986, 0.3315, 0.5931], ["C", 0.666, 0.6633, 0.5932], ["C", 0.8332, 0.9982, 0.5932], ["C", 0.6679, 0.1669, 0.5937], ["C", 0.8328, 0.4989, 0.5928], ["C", 0.9999, 0.8317, 0.5955], ["C", 0.9996, 0.3306, 0.5958], ["Si", 0.1668, 0.6663, 0.5518], ["Si", 0.3334, 0.9998, 0.5517], ["Si", 0.1665, 0.1667, 0.5519], ["Si", 0.3331, 0.4994, 0.552], ["Si", 0.4997, 0.8324, 0.5525], ["Si", 0.4995, 0.333, 0.5515], ["Si", 0.6665, 0.6659, 0.5516], ["Si", 0.8334, 0.9999, 0.5518], ["Si", 0.6671, 0.1668, 0.5518], ["Si", 0.8332, 0.4999, 0.5515], ["Si", 0.9998, 0.8329, 0.5524], ["Si", 0.9999, 0.3325, 0.5526], ["C", 0.1667, 0.5, 0.538], ["C", 0.3333, 0.8333, 0.538], ["C", 0.1667, 1.0, 0.538], ["C", 0.3333, 0.3333, 0.538], ["C", 0.5, 0.6667, 0.538], ["C", 0.5, 0.1667, 0.538], ["C", 0.6667, 0.5, 0.538], ["C", 0.8333, 0.8333, 0.538], ["C", 0.6667, 1.0, 0.538], ["C", 0.8333, 0.3333, 0.538], ["C", 0.0, 0.6667, 0.538], ["C", 0.0, 0.1667, 0.538], ["Si", 0.1667, 0.5, 0.496], ["Si", 0.3333, 0.8333, 0.496], ["Si", 0.1667, 1.0, 0.496], ["Si", 0.3333, 0.3333, 0.496], ["Si", 0.5, 0.6667, 0.496], ["Si", 0.5, 0.1667, 0.496], ["Si", 0.6667, 0.5, 0.496], ["Si", 0.8333, 0.8333, 0.496], ["Si", 0.6667, 1.0, 0.496], ["Si", 0.8333, 0.3333, 0.496], ["Si", 0.0, 0.6667, 0.496], ["Si", 0.0, 0.1667, 0.496], ["C", 0.1667, 0.6667, 0.482], ["C", 0.3333, 0.0, 0.482], ["C", 0.1667, 0.1667, 0.482], ["C", 0.3333, 0.5, 0.482], ["C", 0.5, 0.8333, 0.482], ["C", 0.5, 0.3333, 0.482], ["C", 0.6667, 0.6667, 0.482], ["C", 0.8333, 0.0, 0.482], ["C", 0.6667, 0.1667, 0.482], ["C", 0.8333, 0.5, 0.482], ["C", 0.0, 0.8333, 0.482], ["C", 0.0, 0.3333, 0.482], ["Si", 0.1667, 0.6667, 0.4401], ["Si", 0.3333, 0.0, 0.4401], ["Si", 0.1667, 0.1667, 0.4401], ["Si", 0.3333, 0.5, 0.4401], ["Si", 0.5, 0.8333, 0.4401], ["Si", 0.5, 0.3333, 0.4401], ["Si", 0.6667, 0.6667, 0.4401], ["Si", 0.8333, 0.0, 0.4401], ["Si", 0.6667, 0.1667, 0.4401], ["Si", 0.8333, 0.5, 0.4401], ["Si", 0.0, 0.8333, 0.4401], ["Si", 0.0, 0.3333, 0.4401], ["C", 1.0, 0.5, 0.4263], ["C", 0.1667, 0.8333, 0.4263], ["C", 0.0, 0.0, 0.4263], ["C", 0.1667, 0.3333, 0.4263], ["C", 0.3333, 0.6667, 0.4263], ["C", 0.3333, 0.1667, 0.4263], ["C", 0.5, 0.5, 0.4263], ["C", 0.6667, 0.8333, 0.4263], ["C", 0.5, 1.0, 0.4263], ["C", 0.6667, 0.3333, 0.4263], ["C", 0.8333, 0.6667, 0.4263], ["C", 0.8333, 0.1667, 0.4263], ["Si", 1.0, 0.5, 0.3843], ["Si", 0.1667, 0.8333, 0.3843], ["Si", 0.0, 0.0, 0.3843], ["Si", 0.1667, 0.3333, 0.3843], ["Si", 0.3333, 0.6667, 0.3843], ["Si", 0.3333, 0.1667, 0.3843], ["Si", 0.5, 0.5, 0.3843], ["Si", 0.6667, 0.8333, 0.3843], ["Si", 0.5, 1.0, 0.3843], ["Si", 0.6667, 0.3333, 0.3843], ["Si", 0.8333, 0.6667, 0.3843], ["Si", 0.8333, 0.1667, 0.3843], ["C", 0.1667, 0.6667, 0.3703], ["C", 0.3333, 0.0, 0.3703], ["C", 0.1667, 0.1667, 0.3703], ["C", 0.3333, 0.5, 0.3703], ["C", 0.5, 0.8333, 0.3703], ["C", 0.5, 0.3333, 0.3703], ["C", 0.6667, 0.6667, 0.3703], ["C", 0.8333, 0.0, 0.3703], ["C", 0.6667, 0.1667, 0.3703], ["C", 0.8333, 0.5, 0.3703], ["C", 0.0, 0.8333, 0.3703], ["C", 0.0, 0.3333, 0.3703], ["H", 0.1667, 0.6667, 0.3466], ["H", 0.3333, 0.0, 0.3466], ["H", 0.1667, 0.1667, 0.3466], ["H", 0.3333, 0.5, 0.3466], ["H", 0.5, 0.8333, 0.3466], ["H", 0.5, 0.3333, 0.3466], ["H", 0.6667, 0.6667, 0.3466], ["H", 0.8333, 0.0, 0.3466], ["H", 0.6667, 0.1667, 0.3466], ["H", 0.8333, 0.5, 0.3466], ["H", 0.0, 0.8333, 0.3466], ["H", 0.0, 0.3333, 0.3466], ["Si", 0.0047, 0.4978, 0.9976], ["Si", 0.1636, 0.8303, 0.0012], ["Si", 0.0038, 0.0029, 1.0], ["Si", 0.1636, 0.3351, 0.0], ["Si", 0.3325, 0.6736, 0.9988], ["Si", 0.3343, 0.1751, 0.0005], ["Si", 0.5003, 0.5026, 0.0021], ["Si", 0.6685, 0.837, 0.0019], ["Si", 0.5003, 0.0035, 0.0001], ["Si", 0.664, 0.3334, 0.9983], ["Si", 0.8337, 0.6706, 0.9996], ["Si", 0.8301, 0.1621, 0.9992], ["C", 0.1656, 0.6664, 0.0143], ["C", 0.3313, 0.0028, 0.0127], ["C", 0.1679, 0.1715, 0.0145], ["C", 0.332, 0.5041, 0.0127], ["C", 0.5003, 0.8366, 0.0138], ["C", 0.5012, 0.3359, 0.0148], ["C", 0.6677, 0.6688, 0.0145], ["C", 0.8357, 0.0011, 0.0145], ["C", 0.6668, 0.1693, 0.0133], ["C", 0.8349, 0.5014, 0.0108], ["C", 0.9992, 0.8334, 0.0143], ["C", 0.9965, 0.3306, 0.0135], ["Si", 0.1661, 0.6661, 0.0557], ["Si", 0.3329, 0.0006, 0.0555], ["Si", 0.1667, 0.1676, 0.0559], ["Si", 0.3325, 0.5007, 0.0554], ["Si", 0.4997, 0.8338, 0.0557], ["Si", 0.5002, 0.3333, 0.0561], ["Si", 0.6674, 0.6671, 0.0562], ["Si", 0.8341, 0.0006, 0.0559], ["Si", 0.667, 0.1674, 0.0554], ["Si", 0.834, 0.5002, 0.0546], ["Si", 0.9994, 0.8328, 0.0559], ["Si", 0.9989, 0.3324, 0.0554], ["C", 0.1667, 0.5, 0.0697], ["C", 0.3333, 0.8333, 0.0697], ["C", 0.1667, 1.0, 0.0697], ["C", 0.3333, 0.3333, 0.0697], ["C", 0.5, 0.6667, 0.0697], ["C", 0.5, 0.1667, 0.0697], ["C", 0.6667, 0.5, 0.0697], ["C", 0.8333, 0.8333, 0.0697], ["C", 0.6667, 1.0, 0.0697], ["C", 0.8333, 0.3333, 0.0697], ["C", 0.0, 0.6667, 0.0697], ["C", 0.0, 0.1667, 0.0697], ["Si", 0.1667, 0.5, 0.1117], ["Si", 0.3333, 0.8333, 0.1117], ["Si", 0.1667, 1.0, 0.1117], ["Si", 0.3333, 0.3333, 0.1117], ["Si", 0.5, 0.6667, 0.1117], ["Si", 0.5, 0.1667, 0.1117], ["Si", 0.6667, 0.5, 0.1117], ["Si", 0.8333, 0.8333, 0.1117], ["Si", 0.6667, 1.0, 0.1117], ["Si", 0.8333, 0.3333, 0.1117], ["Si", 0.0, 0.6667, 0.1117], ["Si", 0.0, 0.1667, 0.1117], ["C", 0.1667, 0.6667, 0.1256], ["C", 0.3333, 0.0, 0.1256], ["C", 0.1667, 0.1667, 0.1256], ["C", 0.3333, 0.5, 0.1256], ["C", 0.5, 0.8333, 0.1256], ["C", 0.5, 0.3333, 0.1256], ["C", 0.6667, 0.6667, 0.1256], ["C", 0.8333, 0.0, 0.1256], ["C", 0.6667, 0.1667, 0.1256], ["C", 0.8333, 0.5, 0.1256], ["C", 0.0, 0.8333, 0.1256], ["C", 0.0, 0.3333, 0.1256], ["Si", 0.1667, 0.6667, 0.1675], ["Si", 0.3333, 0.0, 0.1675], ["Si", 0.1667, 0.1667, 0.1675], ["Si", 0.3333, 0.5, 0.1675], ["Si", 0.5, 0.8333, 0.1675], ["Si", 0.5, 0.3333, 0.1675], ["Si", 0.6667, 0.6667, 0.1675], ["Si", 0.8333, 0.0, 0.1675], ["Si", 0.6667, 0.1667, 0.1675], ["Si", 0.8333, 0.5, 0.1675], ["Si", 0.0, 0.8333, 0.1675], ["Si", 0.0, 0.3333, 0.1675], ["C", 1.0, 0.5, 0.1813], ["C", 0.1667, 0.8333, 0.1813], ["C", 0.0, 0.0, 0.1813], ["C", 0.1667, 0.3333, 0.1813], ["C", 0.3333, 0.6667, 0.1813], ["C", 0.3333, 0.1667, 0.1813], ["C", 0.5, 0.5, 0.1813], ["C", 0.6667, 0.8333, 0.1813], ["C", 0.5, 1.0, 0.1813], ["C", 0.6667, 0.3333, 0.1813], ["C", 0.8333, 0.6667, 0.1813], ["C", 0.8333, 0.1667, 0.1813], ["Si", 1.0, 0.5, 0.2233], ["Si", 0.1667, 0.8333, 0.2233], ["Si", 0.0, 0.0, 0.2233], ["Si", 0.1667, 0.3333, 0.2233], ["Si", 0.3333, 0.6667, 0.2233], ["Si", 0.3333, 0.1667, 0.2233], ["Si", 0.5, 0.5, 0.2233], ["Si", 0.6667, 0.8333, 0.2233], ["Si", 0.5, 1.0, 0.2233], ["Si", 0.6667, 0.3333, 0.2233], ["Si", 0.8333, 0.6667, 0.2233], ["Si", 0.8333, 0.1667, 0.2233], ["C", 0.1667, 0.6667, 0.2373], ["C", 0.3333, 0.0, 0.2373], ["C", 0.1667, 0.1667, 0.2373], ["C", 0.3333, 0.5, 0.2373], ["C", 0.5, 0.8333, 0.2373], ["C", 0.5, 0.3333, 0.2373], ["C", 0.6667, 0.6667, 0.2373], ["C", 0.8333, 0.0, 0.2373], ["C", 0.6667, 0.1667, 0.2373], ["C", 0.8333, 0.5, 0.2373], ["C", 0.0, 0.8333, 0.2373], ["C", 0.0, 0.3333, 0.2373], ["H", 0.1667, 0.6667, 0.261], ["H", 0.3333, 0.0, 0.261], ["H", 0.1667, 0.1667, 0.261], ["H", 0.3333, 0.5, 0.261], ["H", 0.5, 0.8333, 0.261], ["H", 0.5, 0.3333, 0.261], ["H", 0.6667, 0.6667, 0.261], ["H", 0.8333, 0.0, 0.261], ["H", 0.6667, 0.1667, 0.261], ["H", 0.8333, 0.5, 0.261], ["H", 0.0, 0.8333, 0.261], ["H", 0.0, 0.3333, 0.261], ["O", 0.1567, 0.5822, 0.7566], ["Ti", 0.9351, 0.4091, 0.7136], ["Ti", 0.4484, 0.5626, 0.8918], ["Ti", 0.4036, 0.6069, 0.8306], ["Ti", 0.7297, 0.5344, 0.7334], ["O", 0.5071, 0.0189, 0.6437], ["N", 0.2654, 0.0704, 0.8595], ["O", 0.4584, 0.2218, 0.9127], ["O", 0.5876, 0.5089, 0.9161], ["N", 0.9892, 0.2995, 0.7371], ["O", 0.1871, 0.3321, 0.6457], ["Al", 0.9613, 0.6084, 0.8361], ["O", 0.6384, 0.3247, 0.9624], ["O", 0.3142, 0.5, 0.9194], ["Ti", 0.3608, 0.7076, 0.7663], ["Al", 0.1611, 0.6264, 0.8742], ["Al", 0.0532, 0.3619, 0.827], ["O", 0.4999, 0.6488, 0.6851], ["O", 0.0327, 0.4939, 0.8481], ["Ti", 0.9536, 0.9897, 0.8245], ["O", 0.6757, 0.5041, 0.6899], ["O", 0.6717, 0.8333, 0.9655], ["O", 0.4241, 0.7435, 0.8036], ["O", 0.8666, 0.0187, 0.9106], ["N", 0.6649, 0.9823, 0.6906], ["Al", 0.8265, 0.4937, 0.6651], ["O", 0.5125, 0.167, 0.6861], ["O", 0.3241, 0.6897, 0.963], ["O", 0.0175, 0.2074, 0.8487], ["O", 0.8952, 0.0899, 0.8004], ["O", 0.0449, 0.842, 0.9104], ["Ti", 0.2911, 0.0837, 0.8189], ["O", 0.9897, 0.6525, 0.7962], ["Al", 0.3367, 0.2222, 0.8849], ["O", 0.1028, 0.7477, 0.8586], ["N", 0.3214, 0.8424, 0.6963], ["O", 0.0247, 0.3147, 0.908], ["O", 0.435, 0.0565, 0.8075], ["O", 0.1929, 0.8335, 0.6439], ["O", 0.3923, 0.3958, 0.8715], ["Al", 0.1337, 0.4538, 0.9345], ["O", 0.9675, 0.9467, 0.8624], ["Ti", 0.4866, 0.3106, 0.6706], ["Al", 0.515, 0.3562, 0.9425], ["Al", 0.2361, 0.7511, 0.9385], ["N", 0.1877, 0.513, 0.6966], ["O", 0.5776, 0.6715, 0.8547], ["O", 0.8127, 0.1334, 0.9633], ["Ti", 0.1624, 0.1542, 0.6725], ["O", 0.8249, 0.718, 0.7499], ["N", 0.028, 0.0065, 0.9629], ["Ti", 0.3353, 0.9849, 0.6686], ["Ti", 0.0124, 0.1672, 0.8891], ["O", 0.3041, 0.6314, 0.6447], ["O", 0.9981, 0.0816, 0.6951], ["O", 0.9833, 0.6005, 0.692], ["Al", 0.1667, 0.1741, 0.9476], ["O", 0.1437, 0.6097, 0.9129], ["O", 0.5074, 0.7784, 0.7404], ["O", 0.0932, 0.9592, 0.8048], ["O", 0.6646, 0.3471, 0.6427], ["Al", 0.1028, 0.9023, 0.8751], ["Ti", 0.5039, 0.8177, 0.701], ["Al", 0.6677, 0.6623, 0.6685], ["Ti", 0.8559, 0.1636, 0.7678], ["O", 0.1802, 0.1783, 0.9085], ["O", 0.3342, 0.3313, 0.6884], ["O", 0.6694, 0.1148, 0.7651], ["O", 0.5669, 0.4247, 0.7541], ["O", 0.9891, 0.5166, 0.6431], ["O", 0.8095, 0.6401, 0.6444], ["O", 0.828, 0.7996, 0.809], ["Ti", 0.7255, 0.9905, 0.9346], ["O", 0.2133, 0.0233, 0.694], ["O", 0.7876, 0.5649, 0.8424], ["O", 0.6982, 0.8233, 0.6433], ["O", 0.3353, 0.4893, 0.7556], ["O", 0.7987, 0.3187, 0.6848], ["O", 0.8069, 0.1313, 0.6448], ["Al", 0.1786, 0.4451, 0.736], ["O", 0.9498, 0.3555, 0.7951], ["O", 0.5382, 0.5531, 0.8061], ["N", 0.3336, 0.1654, 0.6454], ["O", 0.3355, 0.9006, 0.9149], ["Al", 0.3275, 0.495, 0.6698], ["O", 0.0322, 0.491, 0.9627], ["Ti", 0.2595, 0.9465, 0.7314], ["O", 0.1453, 0.8121, 0.9641], ["Al", 0.0093, 0.8444, 0.9464], ["O", 0.3278, 0.6335, 0.8664], ["O", 0.3397, 0.2088, 0.9634], ["O", 0.5029, 0.4977, 0.6441], ["Al", 0.9602, 0.7965, 0.7817], ["O", 0.1575, 0.3248, 0.9629], ["Al", 0.8222, 0.9779, 0.6696], ["Ti", 0.6548, 0.6675, 0.9401], ["O", 0.2397, 0.4521, 0.817], ["O", 0.4974, 0.006, 0.9639], ["O", 0.8018, 0.8127, 0.6918], ["Al", 0.6669, 0.137, 0.6712], ["O", 0.8379, 0.6971, 0.9618], ["O", 0.3306, 0.2507, 0.799], ["O", 0.3389, 0.8709, 0.7606], ["O", 0.5163, 0.5047, 0.9658], ["Al", 0.6934, 0.6458, 0.8307], ["Ti", 0.1606, 0.6469, 0.6754], ["Al", 0.4865, 0.0531, 0.7714], ["O", 0.636, 0.0601, 0.9108], ["Al", 0.9826, 0.5087, 0.7741], ["O", 0.9996, 0.021, 0.644], ["Ti", 0.4295, 0.4173, 0.7792], ["Ti", 0.9183, 0.9095, 0.7251], ["N", 0.849, 0.4648, 0.744], ["Ti", 0.4844, 0.0644, 0.9262], ["O", 0.0775, 0.8999, 0.7473], ["O", 0.6054, 0.7575, 0.9145], ["O", 0.8579, 0.9976, 0.7468], ["O", 0.3961, 0.1106, 0.7451]]}, "definitions": "The barrier for holes is the channel's valence edge less the insulator's, and that for electrons is the insulator's conduction edge less the channel's. By our own rule, the glass's valence edge passes over one filled level for every 20 anions, which in oxides usually puts it 0.2 to 0.7 eV under the highest, and with nitrogen can put it further. Its conduction edge passes over up to as many empty levels that are spread over fewer than ten atoms.", "run_times": ["r²SCAN and HSE06 on the channel's crystal (8 atoms): 8 s on 16 vCPUs (Intel Xeon).", "melt, quench and vibrations of the glass with PET-MAD, 6 runs (112 atoms): 2,227 to 2,305 s each on 4 vCPUs (AMD EPYC).", "r²SCAN relaxation of the glass in the DFT code, 6 runs (112 atoms): 220 to 938 s each on 16 vCPUs (AMD EPYC).", "levels of the glass in the DFT code, once with HSE06 and twice with dielectric-dependent PBE0, 6 runs (112 atoms): 280 to 652 s each on 16 vCPUs (AMD EPYC).", "melt and quench of the insulator on the channel with PET-MAD, 10 runs (286 atoms): 1,149 to 1,567 s each on 16 vCPUs (AMD EPYC).", "r²SCAN relaxation of the stack in the DFT code, 10 runs (382 atoms): 192 to 614 s each on 16 vCPUs (Intel Xeon)."]}